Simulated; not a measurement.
{"formula": "SrLa2Al2O7", "space_group": "I4/mmm", "property": "point defect", "of": {"defect": "Y on Sr's site"}, "method": {"name": "r²SCAN supercell at one k-point, searched from several starting structures in PBEsol, corrected for its size, and set against HSE06's band edges", "program": "VASP 6.6.1, with our DFT code for the band edges and the permittivity, and pydefect 0.10.1 for the correction"}, "notes": ["Charges from +1 to −1 were calculated, in a supercell of 108 atoms whose images lie 11.3 Å apart. There, at one mean-value k-point, away from Γ, VASP relaxed eleven defect structures with PBEsol, and then, with r²SCAN, the best at each charge that the defect held. A relaxation stops, often at its first step in the second functional, once it is predicted to gain under 4 meV more in the first or 8 meV in the second, and that gain is counted. One that runs out of steps may have up to 50 meV left. The size correction (after Kumagai and Oba) uses a static permittivity of 20 to 26 by axis.", "The remaining notes are on the crystal's structure and ground state.", "The gap in r²SCAN is typically 20 to 30% too narrow, by our tests."], "caution": "Some of these results are doubtful; see the notes after them.", "structure": {"cell": {"a": 3.751, "c": 20.582}, "sites": [["Sr", "2a", 0, 0, 0], ["La", "4e", 0, 0, 0.1801], ["Al", "4e", 0, 0, 0.4107], ["O", "2b", 0, 0, 0.5], ["O", "4e", 0, 0, 0.2992], ["O", "8g", 0, 0.5, 0.099]], "relaxed_in": "r²SCAN", "starting_structure": "a calculated one from the Materials Project"}, "values": {"host_band_gap_eV": 4.38, "stable_charges": [1, 0], "further_charges_may_be_stable": true, "transition_levels": [{"charges": "+1/0", "above_valence_band_eV": 4.35, "below_conduction_band_eV": 0.02, "kind": "shallow donor"}], "formation_energy_with_fermi_level_at_valence_band_top_eV": {"+1": -2.97, "0": 1.39}, "formation_energy_with_fermi_level_in_mid_gap_eV": -0.78, "growth_for_these_energies": {"favours_the_defect": "most", "chemical_potentials_from_elements_at_0_K_eV": {"Y": -1.23, "Sr": -0.43}, "in_equilibrium_with": ["the phases into which the crystal would decompose, in its place", "solid LaAlO₃ from the Materials Project", "solid SrLaAlO₄ from our own calculations", "solid LaAl₂ from the Materials Project", "solid La₂O₃ from the Materials Project", "solid Y₂O₃ from the Materials Project"]}}, "ground_state": {"method": "r²SCAN", "program": "our DFT code", "energy_above_hull_meV_per_atom": 8, "magnetic_order": "none"}, "notes_on_the_results": {"notes": ["Aligned by the mean electrostatic potential, HSE06's valence-band top lies 0.78 eV below r²SCAN's, and its conduction-band bottom 0.28 eV above r²SCAN's, whose gap is 3.31 eV with the supercell's settings. Unless it is said below, a deep level stays put while those edges move, so its depth changes by that edge's shift.", "The level (+1/0) is shallow: no deeper state of its electron was found by a search that began in PBEsol, and a hydrogen-like model with a calculated band mass of 0.82 free-electron masses binds it by roughly 0.023 eV.", "At a charge of +1, it has 12 O at 2.49 to 2.96 Å and 8 Al at 3.12 to 3.34 Å, where Sr had 12 O at 2.65 to 2.77 Å and 8 Al at 3.23 Å.", "These energies put the crystal 8 meV per atom above its competing phases of other formulas, which is within the functional's error, so it is taken as level with them, which narrows the chemical potentials' range or fixes them.", "Much of the conduction-band bottom lies on La, whose 4f levels r²SCAN misplaces, so the defect's levels are less sure than usual. At a charge of −1 the extra electrons spread widely from each of the search's usual starting structures that settled in PBEsol, whose conduction band lies too low. So four distorted starting structures were relaxed again at a k-point where that band lies 0.47 eV higher. None gave a settled structure with those electrons localised in the gap. A DX centre isn't ruled out.", "O₂ is taken as no richer than at 1000 K and 1 bar, and all else is at 0 K. With the Fermi level less than 2.97 eV above the valence-band top its energy is below zero, so it would form until it had pushed the Fermi level back.", "Only the nearest neighbours are listed, so longer bonds may be left out. HSE06 often makes so wide a gap too narrow, by a few tenths of an eV or, in the widest, by over 2 eV, so levels may lie further from one edge or both than is given, and one just inside the true gap may be missed. The edges' error also passes into the formation energies of charged states, and of those with a shallow or localised carrier."], "on_the_method": {"known_error": "Twenty donors' levels were 0.15 eV from measured ones on average, but the seven deeper than 0.1 eV were 0.4 off and the worst 1.4; formation energies were 0.5 eV off for Schottky and Frenkel pairs, nearly all in halides, and a like calculation of neutral oxygen vacancies was 0.8 eV off."}}, "run_times": {"this_property": ["Our DFT code, r²SCAN single point (12 atoms, 72 k-points): 7 s on 4 vCPUs (Intel Xeon Platinum 8488C).", "Our DFT code, HSE06 single point with band energies (12 atoms, 49 k-points, bands at 4 k-points): 49 s on 16 vCPUs (AMD EPYC).", "Our DFT code, r²SCAN single point with band energies (12 atoms, 144 k-points, bands at 4 k-points): 8 s on 4 vCPUs (Intel Xeon).", "Our DFT code, r²SCAN DFPT Γ-point phonons, permittivity and Born charges with their ground state (12 atoms, 72 k-points, further k-points of its own for the field's response): 82 s on 4 vCPUs (Intel Xeon Platinum 8124M).", "pydefect, finite-size charge corrections, 9 runs: 3 to 4 s each on 4 vCPUs, summing to 28 s.", "Its runs, timed or not, include those on the perfect crystal, and any on an element, but not those behind its hull of competing phases."]}}